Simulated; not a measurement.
{"formula": "Pd5InAs", "space_group": "P4/mmm", "property": "Bader charges", "method": {"name": "r²SCAN, with Bader's analysis of the density", "program": "our DFT code", "known_error": "In our tests on over 100 crystals, our DFT code's and VASP's mean charges of an element differed by 0.01 e in the median, and by about 0.3 e at most, in perchlorates, where our DFT code's match a calculation with all the electrons."}, "notes": ["Sites are numbered by element in the order of the structure's list, and are given only where an element's atoms differ by 0.05 e or more.", "A Bader charge is not an oxidation state: in a salt it's usually smaller, and in an alloy it also counts how the atoms share the space.", "Our own script averages the atoms' charges, and gives any maximum of the density on a bond between two like atoms of a non-metal or metalloid to those atoms.", "Electrons between the atoms, as in an electride, count as an atom's unless the density has a maximum there."], "structure": {"cell": {"a": 4.009, "c": 7.036}, "sites": [["Pd", "1a", 0, 0, 0], ["Pd", "4i", 0, 0.5, 0.2881], ["In", "1c", 0.5, 0.5, 0], ["As", "1b", 0, 0, 0.5]], "relaxed_in": "r²SCAN", "starting_structure": "a calculated one from the Materials Project"}, "values": {"mean_charges_e": {"Pd": -0.2, "In": 0.84, "As": 0.16}, "charges_of_unlike_sites_e": {"Pd1": -0.31, "Pd2": -0.17}, "mean_basin_volumes_Å3": {"Pd": 16.8, "In": 14.8, "As": 14.3}}, "ground_state": {"method": "r²SCAN", "program": "our DFT code", "energy_above_hull_meV_per_atom": 0, "magnetic_order": "none"}, "run_times": {"this_property": ["Our DFT code, r²SCAN single point with Bader charges (7 atoms, 720 k-points): 17 s on 4 vCPUs (AMD EPYC)."]}}